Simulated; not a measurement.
{"fragment": "N", "formula": "N", "face": "C54-TiSi₂(131)", "about": "Part of a network of reactions for the thermal atomic layer deposition of TiSi2 on itself. The slab was cut from the crystal at rev-vdW-DF2's lattice (a = 4.805, b = 8.267, c = 8.541 Å), and is 7.5 Å thick, with its lowest 50% of atoms held and Si and Ti outermost. In rev-vdW-DF2 its surface energy is 10% above that of the lowest face that was tried, (111), at chemical potentials midway between those of the film's equilibria with its two neighbouring solids. In rev-vdW-DF2's tests of this slab with Cl, CO and an adatom, a finer k-mesh than the energies' moved an energy of adsorption by up to 0.01 eV (0.8%), a wider cell (where the site was the same) by 0.008 eV (0.5%), and more held layers by 0.01 eV (0.7%), where the percentages are of those energies' mean size. By rev-vdW-DF2's static energies this ending would take up more Si even at the film's Si-poor limit, so a lone fragment here binds to a face that would probably be partly covered. The film is taken to be this form of the crystal, though it may grow in another, or be amorphous.", "method": "Plane-wave PAW DFT. rev-vdW-DF2 made the structures and vibrations, from starts that learned potentials proposed, and r²SCAN+rVV10, optB88-vdW and RPBE are single points on those structures. optB88-vdW is close kin to rev-vdW-DF2, so their agreement shows little, and RPBE has no dispersion, so it binds large fragments too weakly. A star marks what is adsorbed. Each fragment is alone in its cell on a clean face, where a film that grows is crowded and rough. Energies are electronic, with no zero-point energy unless they say so. The slab is Ti24Si48, with its lowest 36 atoms held, in a cell of 1.11 nm² by 22.5 Å, with a dipole correction. Its k-mesh is 2×2 shifted for structures and 3×3 shifted for energies, which are extrapolated from a Gaussian smearing of 0.2 eV. Each energy had a search for lower electronic states. rev-vdW-DF2's also tested for a magnet, and the other methods have spin only where it found one. Free molecules and solids were relaxed in rev-vdW-DF2 too, in cells and meshes of their own, and each method has one cutoff for them and the slab. Atoms count as bonded within 1.22 times the sum of their covalent radii plus 0.1 Å, and hollows of different stacking aren't told apart. Wavenumbers are with the slab held still, so by the reduced mass the stretch of a bond to one of its atoms is too low, by up to about half where that atom is much the lighter.", "search": "The learned potential PET-MAD relaxed 32 starts, which were made by docking it at random sites. Another learned potential relaxed 48 more starts. DFT relaxed 3 of the proposed structures.", "known_errors": ["Against 9 binding energies of H, O and small molecules on Ru, Rh and Ir, derived from measurements, the mean absolute error was 0.33 eV (29% of the mean size) in rev-vdW-DF2, 0.49 (43%) in r²SCAN+rVV10, 0.33 (29%) in optB88-vdW and 0.29 (25%) in RPBE. In rev-vdW-DF2, all of them were too strong. RPBE's error is mostly that of NH₃ and two alkanes, which it binds too weakly or not at all. In rev-vdW-DF2, 7 differences between them of over 0.2 eV (0.61 on average) were 25% off, and 100% had the right sign. So rev-vdW-DF2 missed our pass mark (0.2 eV and 25%, with differences under 50% off and 85% right in sign). Trends between faces are barely tested. No measured case had a halogen, a precursor or a large ligand, or was on Mo or a compound.", "A random 75 early fragments were searched again, about three times as hard and from another seed. In rev-vdW-DF2 that found a state over 0.1 eV lower (3% of a mean formation energy) in 6 of them, by at most 0.8 eV. The larger ones among them had had about 50 to 65 starts on PET-MAD, where later ones have 112."], "formation_energy_eV": {"reaction": "NH3(g) → N* + 1.5 H2(g)", "rev-vdW-DF2": -0.78, "r²SCAN+rVV10": -0.75, "optB88-vdW": -0.9, "RPBE": -0.38, "range": "0.52 eV, 74% of their mean size (0.15 eV without RPBE)", "signs": "agree"}, "in_rev-vdW-DF2": {"bonded": "N to 1 Si and 2 Ti", "bonds_to_the_slab_Å": {"N1–Si(s)": [1.73], "N1–Ti(s)": [1.96, 1.97]}, "bader_charge_e": -1.74, "work_function_eV": {"clean": 4.38, "with_it": 4.52}, "d_band_centre_of_the_bonded_atoms_when_clean_eV": 1.09, "largest_move_of_a_slab_atom_Å": 0.21, "wavenumbers_cm-1": "427 489 620", "poses_and_their_eV_above_it_on_the_structures_mesh": [["N to 1 Si and 2 Ti", 0.0], ["N to 2 Si and 1 Ti", 0.3], ["N to 2 Si and 1 Ti", 0.52]], "structure_Å": "N1 0.00 0.00 0.81; Ti(s) -0.31 -1.42 -0.50; Ti(s) -1.18 1.35 -0.01; Si(s) 1.50 0.40 0.05"}, "run_times": ["a search for a fragment's poses with the learned potential PET-MAD (73 atoms): 60 s on 16 vCPUs (Intel Xeon).", "relaxations with a learned potential, and not DFT (73 atoms): 8 s on one shared H100.", "rev-vdW-DF2 relaxation of a slab, 4 runs (72 to 73 atoms): 31 to 103 s each on 16 vCPUs (AMD EPYC).", "rev-vdW-DF2 single point on a slab, with a search for lower electronic states, 3 runs (72 to 73 atoms): 17 to 367 s each on 16 vCPUs (AMD EPYC, Intel Xeon).", "r²SCAN+rVV10 single point on a slab, with a search for lower electronic states, 2 runs (72 to 73 atoms): 97 to 172 s each on 16 vCPUs (AMD EPYC, Intel Xeon).", "optB88-vdW single point on a slab, with a search for lower electronic states, 2 runs (72 to 73 atoms): 41 to 57 s each on 16 vCPUs (AMD EPYC).", "RPBE single point on a slab, with a search for lower electronic states, 2 runs (72 to 73 atoms): 38 to 40 s each on 16 vCPUs (Intel Xeon).", "rev-vdW-DF2 force constants of an adsorbate by finite differences in the DFT code (73 atoms): 78 s on 16 vCPUs (AMD EPYC)."]}